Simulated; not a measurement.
{"formula": "CrNi6Zn", "space_group": "P4/mmm", "property": "orbital make-up of the electronic states", "method": {"name": "r²SCAN, with Löwdin's projections of the states", "program": "our DFT code", "known_error": "In our tests on 61 crystals, our DFT code and VASP agreed within 0.05 eV on a centre and 1 point on a share nine times in ten, but another choice of orbitals often changes a share by 10 to 60% of itself, and typically moves a centre by 0.1 eV, or by 0.3 for an early metal's d and 0.7 for a metal's p."}, "notes": ["Our DFT code projects the states on free atoms' orbitals, made orthogonal by Löwdin's method, and our own script averages over energy, so counts and shares are approximate.", "A shell's centre is the mean energy of the middle 80% of its filled states, over all its element's atoms, and its marks are the means around their 10% and 90% points. Its count includes its share of the bonds, so a formally empty shell has one too.", "In our tests against measurement (in arXiv:1505.05245 and arXiv:2007.11150), r²SCAN put the d states of Zn and Cd 1.6 to 3.2 eV too high.", "Energies are from the Fermi level, and states are counted down to −12 eV, or −17 for Cr 3d and Zn 3d. A shell may have gaps between its marks, so its centre is a mean and needn't be a level. Weight in a distant band can pull a mark far out, and the centre too.", "Densities of states are of both spins, and are converged to about 5%, except beside narrow peaks and in dips. Those at the Fermi level are averaged over about 0.1 eV, so beside a steep edge they take in its tail.", "The rest of the states lies in shells that aren't named, such as most elements' outer s, or in no orbital, as between the atoms. Most metals' empty p shells aren't projected on, so their neighbours' counts and shares take in part of that weight.", "The remaining notes are on the crystal's structure and ground state.", "r²SCAN puts the magnetic metals Cr, Fe and Co too low in energy beside many of their compounds, so one that has been made can seem unstable, most of all where that element is among its competing phases.", "r²SCAN can give a metal moments that are too large, or that the real one lacks, and can choose the wrong order."], "values": {"filled_shells": {"Cr 3d": {"electrons_per_atom": 5.1, "centre_eV": -2.63, "lower_mark_eV": -4.6, "upper_mark_eV": -0.6}, "Ni 3d": {"electrons_per_atom": 8.9, "centre_eV": -2.1, "lower_mark_eV": -3.9, "upper_mark_eV": -0.7}, "Zn 3d": {"electrons_per_atom": 10.0, "centre_eV": -7.38, "lower_mark_eV": -7.6, "upper_mark_eV": -6.6}}, "states_at_the_fermi_level_per_eV_per_atom": 0.9, "mean_states_per_eV_per_atom_in_ranges_from_the_fermi_level": {"−1.5 to 0 eV": 1.69, "−0.3 to 0 eV": 0.73, "0 to 0.3 eV": 0.87, "0 to 1.5 eV": 0.68}, "shares_at_the_fermi_level_percent": {"Ni 3d": 81, "Cr 3d": 14, "the rest": 5}, "states_at_the_fermi_level_per_eV_per_atom_of_its_element": {"Cr 3d": 0.98, "Ni 3d": 0.97, "Zn 3d": 0.008}}, "structure": {"cell": {"a": 3.529, "c": 7.024}, "sites": [["Cr", "1a", 0, 0, 0], ["Ni", "1c", 0.5, 0.5, 0], ["Ni", "1d", 0.5, 0.5, 0.5], ["Ni", "4i", 0, 0.5, 0.2479], ["Zn", "1b", 0, 0, 0.5]], "relaxed_in": "r²SCAN", "starting_structure": "a calculated one from the Alexandria database"}, "ground_state": {"method": "r²SCAN", "program": "our DFT code", "energy_above_hull_meV_per_atom": 2, "magnetic_order": "ferrimagnetic"}, "notes_on_the_results": {"notes": ["Within 1.5 eV of the Fermi level the density of states, per eV and atom and averaged over about 0.1 eV, is highest (2.58) at the lower end of that range. Within 1.5 eV of the Fermi level it is lowest (0.38) at +0.65 eV."]}, "run_times": {"this_property": ["Our DFT code, r²SCAN single point with density of states (8 atoms, 500 k-points, 3,610-point k-mesh for the density of states, spin-polarised): 36 s on 16 vCPUs (AMD EPYC)."]}}